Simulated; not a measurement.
{"material": "amorphous La₇₉Zr₂₁ oxide", "family": "amorphous high-κ oxides", "design": {"base": "La", "second": "Zr", "second_percent": 21, "third": null, "third_percent": 0, "fourth": null, "fourth_percent": 0, "nitrogen": 0}, "nominal_atomic_percent": {"La": 30.33, "O": 61.61, "Zr": 8.06}, "method": "One cell of this glass, which learned potentials quenched from the melt and DFT then relaxed. One cell's values scatter about the glass's. Springs kept the hot anions from pairing. So fast a quench leaves more disorder than a real glass has, and the composition may really crystallise or unmix. VASP then calculated the cells in r²SCAN+rVV10 at one k-point, without spin. A learned potential proposes how the ions follow a strain or a field, and directions in which it slides are pinned. That can leave one cell's modulus a fifth too high. The moduli are Voigt's averages, an upper bound. Neighbours are counted within 1.32 times the cation's usual distance to its three nearest anions, and their means are over the cations. The mean bond length averages each kind of bond's median. The formation energy is from the elements' crystals and molecules, with no correction. The electrons' responses are plain r²SCAN's. The spectrum is of independent electrons on a finer mesh, with the empty bands raised by HSE06's shift. Tauc's line is fitted where α is 30,000 to 200,000 per cm, and no gap is given where it ends well below the cells' lowest transitions. The index is at 633 nm, from ε∞ in a finite field, with that spectrum's dispersion.", "check_against_measurements": {"summary": "Against measurements on dense films and bulk glasses of oxides and oxynitrides, this method's mean error, and its root-mean-square error in a change, were: density 1% low and 5% (45 cases); Young's modulus 18% low and 21% (29 cases); index 1% high and 3% (34 cases); dielectric constant κ 3% low and 37% (76 cases); Tauc gap 13% low and 23% (31 cases, and 1 with no value). Over amorphous materials of all sorts, they were 1% high and 2% for 50 bond lengths, and 1% high and 13% for 53 coordination numbers. No formation energy or thermal conductivity was compared.", "properties": {"density": {"bar": "met", "least_change_taken_as_resolved": "12%"}, "Young's modulus": {"bar": "missed, with an error in a change of 21% (23% among films), against a bar of 11% and 64% for predicting no change", "least_change_taken_as_resolved": "26%"}, "refractive index": {"bar": "missed, with an error in a change of 4.1% among films, against a bar of 3.5% and 19% for predicting no change", "least_change_taken_as_resolved": "7%"}, "dielectric constant κ": {"bar": "missed, with an error in a change of 37% (45% among films), against a bar of 15% and 90% for predicting no change", "least_change_taken_as_resolved": "57%"}, "Tauc gap": {"bar": "missed, with an error in a change of 23%, against a bar of 9% and 39% for predicting no change", "least_change_taken_as_resolved": "26%"}, "mean bond length": {"bar": "missed, with an error in a change of 2.7% among films, against a bar of 2% and 22% for predicting no change", "least_change_taken_as_resolved": "4%"}, "mean coordination number": {"bar": "missed, with an error in a change of 13% (15% among films), against a bar of 10% and 69% for predicting no change", "least_change_taken_as_resolved": "17%"}}}, "known_limit": "In the comparison with measurements, five of nine films with much La or Zr had a calculated κ of 1.6 to 1.8 times the measured one, though two of LaLuO₃ had a third too little. So a rise in κ that comes from adding either may not be real.", "atoms_in_the_cell": {"La": 30, "O": 61, "Zr": 8}, "density_g_per_cm3": 5.829, "youngs_modulus_gpa": 84.078, "mean_coordination": 6.316, "mean_bond_length_angstrom": 2.391, "formation_energy_ev_per_atom": -3.667, "static_dielectric_constant": 22.976, "refractive_index": 2.055, "tauc_gap_ev": 5.05, "bulk_modulus_gpa": 79.886, "shear_modulus_gpa": 31.738, "electronic_dielectric_constant": 4.085, "hse06_gap_between_levels_at_gamma_ev": 4.664, "failures": [], "structure_from_the_learned_potential": {"cubic_cell_side_angstrom": 11.88, "positions_angstrom": {"La": [[3.585, 7.085, 5.044], [0.783, 5.736, 11.635], [10.133, 8.068, 2.759], [6.326, 4.717, 6.323], [11.665, 1.619, 5.645], [9.261, 7.932, 7.861], [7.312, 7.876, 4.81], [3.658, 2.635, 0.036], [5.652, 8.178, 8.037], [10.818, 2.578, 11.523], [1.807, 8.552, 9.273], [7.269, 2.023, 0.361], [1.492, 3.979, 2.941], [3.564, 5.116, 8.72], [9.047, 2.739, 8.119], [4.328, 6.668, 11.877], [9.581, 4.614, 2.204], [2.64, 11.32, 7.319], [5.319, 4.407, 2.74], [4.674, 10.581, 11.18], [10.68, 8.71, 11.149], [0.268, 9.165, 5.5], [7.96, 1.993, 4.061], [7.463, 5.176, 10.27], [11.078, 11.563, 8.769], [10.378, 11.686, 2.081], [1.659, 9.111, 1.833], [2.941, 0.356, 2.837], [5.537, 11.06, 5.479], [3.547, 2.532, 5.452]], "O": [[9.198, 5.22, 8.514], [11.515, 9.797, 3.235], [1.053, 9.813, 11.185], [11.811, 6.984, 9.623], [5.753, 6.12, 4.335], [9.866, 0.418, 4.433], [4.339, 6.458, 7.108], [10.806, 9.363, 8.892], [10.99, 6.508, 6.765], [11.098, 4.054, 4.158], [1.822, 1.842, 7.116], [3.394, 0.079, 5.114], [0.358, 11.313, 6.54], [1.422, 1.954, 4.082], [1.556, 0.116, 9.355], [7.767, 0.271, 2.031], [3.221, 0.207, 0.313], [7.552, 8.348, 2.494], [6.566, 9.709, 0.346], [9.382, 6.736, 0.939], [8.513, 3.728, 5.81], [1.298, 4.379, 8.822], [5.622, 1.072, 10.536], [8.591, 2.96, 10.673], [10.997, 4.628, 10.5], [5.677, 3.727, 0.046], [5.479, 6.256, 9.686], [7.545, 10.272, 4.281], [1.333, 2.117, 11.205], [3.49, 2.754, 9.543], [9.707, 2.164, 1.667], [3.105, 4.739, 4.411], [5.108, 10.956, 2.921], [8.408, 7.85, 10.319], [4.033, 9.616, 9.177], [0.13, 7.649, 1.06], [1.851, 8.144, 3.918], [7.333, 6.833, 6.944], [2.647, 6.668, 10.27], [4.528, 3.515, 7.247], [7.596, 9.791, 7.128], [6.799, 3.334, 8.528], [7.428, 3.564, 2.306], [9.265, 6.209, 4.123], [2.055, 8.956, 7.003], [0.941, 11.602, 1.659], [11.709, 4.294, 1.308], [6.583, 6.403, 0.431], [9.442, 9.611, 1.069], [9.78, 9.144, 5.663], [9.618, 0.527, 7.248], [11.005, 3.726, 7.002], [3.637, 8.779, 0.517], [2.875, 4.96, 0.948], [4.785, 0.596, 7.493], [7.302, 0.608, 5.731], [3.649, 2.499, 2.438], [5.775, 3.098, 4.601], [11.032, 0.083, 11.371], [5.213, 8.754, 5.716], [11.275, 2.049, 9.112]], "Zr": [[10.131, 5.004, 5.6], [11.278, 5.262, 8.606], [1.219, 11.834, 11.518], [8.793, 11.023, 5.897], [7.756, 7.959, 0.428], [1.408, 2.335, 9.037], [5.238, 2.021, 8.747], [6.902, 10.395, 2.308]]}}, "structure_relaxed_by_dft": {"cubic_cell_side_angstrom": 11.872, "positions_angstrom": {"La": [[3.567, 7.102, 5.058], [0.803, 5.706, 11.6], [10.157, 8.064, 2.747], [6.338, 4.703, 6.333], [11.647, 1.625, 5.639], [9.255, 7.939, 7.853], [7.307, 7.861, 4.78], [3.667, 2.6, 0.038], [5.648, 8.176, 8.017], [10.817, 2.574, 11.508], [1.82, 8.522, 9.223], [7.267, 2.027, 0.378], [1.486, 3.991, 2.927], [3.598, 5.095, 8.737], [9.051, 2.746, 8.107], [4.352, 6.656, 11.863], [9.566, 4.62, 2.197], [2.607, 11.306, 7.286], [5.312, 4.402, 2.738], [4.647, 10.57, 11.179], [10.724, 8.711, 11.123], [0.234, 9.115, 5.516], [7.933, 1.984, 4.06], [7.529, 5.211, 10.276], [11.065, 11.555, 8.755], [10.365, 11.674, 2.097], [1.666, 9.1, 1.841], [2.904, 0.368, 2.848], [5.515, 11.056, 5.497], [3.52, 2.564, 5.444]], "O": [[9.199, 5.243, 8.479], [11.512, 9.799, 3.257], [1.133, 9.802, 11.153], [11.823, 6.977, 9.624], [5.728, 6.131, 4.312], [9.847, 0.421, 4.436], [4.295, 6.459, 7.117], [10.873, 9.339, 8.839], [10.997, 6.537, 6.747], [11.092, 4.085, 4.135], [1.802, 1.848, 7.1], [3.371, 0.113, 5.124], [0.332, 11.289, 6.526], [1.394, 1.957, 4.061], [1.55, 0.122, 9.334], [7.666, 0.298, 2.071], [3.197, 0.19, 0.337], [7.554, 8.377, 2.474], [6.573, 9.736, 0.333], [9.383, 6.721, 0.94], [8.523, 3.728, 5.782], [1.31, 4.386, 8.849], [5.569, 1.085, 10.581], [8.588, 2.979, 10.681], [10.963, 4.624, 10.463], [5.658, 3.734, 0.12], [5.522, 6.228, 9.656], [7.502, 10.277, 4.288], [1.332, 2.11, 11.199], [3.486, 2.731, 9.533], [9.687, 2.123, 1.63], [3.08, 4.753, 4.42], [5.026, 10.915, 2.939], [8.477, 7.859, 10.306], [4.037, 9.555, 9.199], [0.164, 7.635, 1.032], [1.796, 8.087, 3.925], [7.335, 6.826, 6.918], [2.678, 6.663, 10.264], [4.542, 3.47, 7.257], [7.593, 9.808, 7.171], [6.806, 3.297, 8.526], [7.446, 3.578, 2.317], [9.261, 6.233, 4.121], [2.075, 8.938, 6.944], [0.908, 11.603, 1.652], [11.692, 4.276, 1.29], [6.615, 6.444, 0.389], [9.476, 9.603, 1.053], [9.725, 9.129, 5.647], [9.585, 0.538, 7.25], [11.028, 3.752, 6.987], [3.664, 8.74, 0.613], [2.879, 4.957, 0.942], [4.78, 0.511, 7.552], [7.282, 0.603, 5.747], [3.65, 2.491, 2.449], [5.764, 3.092, 4.602], [11.03, 0.057, 11.318], [5.21, 8.756, 5.726], [11.264, 2.053, 9.082]], "Zr": [[10.131, 5.022, 5.591], [11.286, 5.273, 8.586], [1.209, 11.817, 11.504], [8.767, 11.019, 5.905], [7.793, 8.0, 0.422], [1.413, 2.335, 9.027], [5.239, 1.989, 8.744], [6.824, 10.395, 2.328]]}}, "run_times": ["melt and quench on the learned potential PET-MAD-S 1.6, 6 runs (99 atoms): 3,971 to 9,924 s each on 4 vCPUs (Intel Xeon).", "r²SCAN+rVV10 relaxation in VASP, 6 runs (99 atoms): 905 to 1,813 s each on 16 vCPUs (AMD EPYC, Intel Xeon).", "r²SCAN response to a field in VASP, 4 runs (99 atoms): 2,465 to 4,924 s each on 16 vCPUs (AMD EPYC, Intel Xeon).", "r²SCAN+rVV10 force constants in VASP, 4 runs (99 atoms): 1,096 to 1,319 s each on 16 vCPUs (Intel Xeon).", "r²SCAN+rVV10 elastic constants in VASP, 6 runs (99 atoms): 1,874 to 4,278 s each on 16 vCPUs (AMD EPYC, Intel Xeon).", "HSE06 levels in VASP, 4 runs (99 atoms): 408 to 672 s each on 16 vCPUs (AMD EPYC, Intel Xeon).", "r²SCAN optical spectrum in VASP, 4 runs (99 atoms): 1,427 to 2,105 s each on 16 vCPUs (AMD EPYC, Intel Xeon)."]}